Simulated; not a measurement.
{"formula": "GdAg2Zn3", "space_group": "P6/mmm", "property": "optical response and colour of a metal", "method": {"name": "r²SCAN", "program": "dft", "known_error": "In our tests on 21 metals, its reflectance near 633 nm missed the measured one by 4 percentage points in the median, but by 19 to 28 in copper, TiN and AuAl₂, and in an earlier test by 38 in VN."}, "notes": ["The spectrum is that of independent particles, without local fields or spin–orbit coupling. The free electrons' damping isn't calculated, but taken as 0.1 eV. The transitions between bands are smeared by 0.1 eV, and their lifetimes, which would smooth peaks and dips, are left out.", "A reflectance is a flat surface's at normal incidence, and the colour is that of its mirror reflection in daylight. They and ε are means over polarisations. The film is free-standing and has that mean ε, and the sunlight is AM1.5G. The sphere is far smaller than the wavelength, and a value for a range is a mean over photon energy. The dip is the lowest clear local minimum from 390 to 750 nm, and its place is only rough.", "r²SCAN puts the filled d bands of Ag too high, so any transitions from them begin too low, in a true metal by some tenths of an eV. These are the figures of the magnetic order that is given, and can change much with that order. The plasma energy and colour can be far off if the moments are false. r²SCAN misplaces the f levels of Gd, so the transitions from or to them are unreliable.", "The lowest plasmon is taken as the first energy at which ε₁ rises through zero with an ε₂ under 2, or under 5 if that zero is sharp. The strongest peak of energy loss can lie far higher. Over 8 eV ε₁ often grazes zero, so the plasmon can be many eV wide, and another zero could have counted. Its energy hasn't been tested against measurement.", "The remaining notes are on the crystal's structure and ground state.", "r²SCAN can choose the wrong magnetic order in a metal."], "caution": "The crystal's structure or ground state is in some doubt; see the notes after the results.", "values": {"unscreened_plasma_energy_of_free_electrons_eV": 4.94, "least_unscreened_plasma_energy_over_polarisations_eV": 4.88, "polarisation_of_plasmon_and_onset": "none, as they are those of the mean ε", "lowest_plasmon_eV": 11.65, "interband_onset_eV": null, "reflectance_percent": {"450 nm": 37, "550 nm": 59, "633 nm": 67, "650 nm": 68}, "permittivity_at_633_nm": {"ε1": -9.9, "ε2": 11}, "dip_in_reflectance": {"wavelength_nm": 450, "reflectance_percent": 37}, "interband_ε2": {"0.5 eV": 104, "0.75 eV": 52, "1 eV": 26, "1.25 eV": 18, "1.5 eV": 19, "2 eV": 11, "3 eV": 11, "5 eV": 7.0}, "plasmonic_quality_−ε1/ε2_at_633_nm": 0.87, "colour_CIELAB": {"L*": 81, "a*": 1, "b*": 20, "C*": 20}, "sunlight_absorbed_by_an_opaque_piece_percent": 33, "daylight_through_a_10_nm_film_percent": 41, "width_of_hyperbolic_range_eV": 0.0, "absorption_of_a_small_sphere_in_water_um2_per_um3": {"400 to 700 nm": 25, "700 to 1350 nm": 4.7}, "mean_interband_ε2_from_800_to_2500_nm": 39}, "structure": {"cell": {"a": 5.319, "c": 4.438}, "sites": [["Gd", "1a", 0, 0, 0], ["Ag", "2c", "1/3", "2/3", 0], ["Zn", "3g", 0.5, 0, 0.5]], "relaxed_in": "r²SCAN", "starting_structure": "a calculated one from the Alexandria database"}, "ground_state": {"method": "r²SCAN", "program": "dft", "energy_above_hull_meV_per_atom": 9, "magnetic_order": "antiferromagnetic", "kind_of_order_is_decided_in_this_method": false}, "notes_on_the_results": {"notes": ["The free electrons' plasma energy is 4.94 eV (4.9 across c and 5.1 along c). The mean ε₁ first rises through zero at 2.67 eV, but with an ε₂ of 7.9 that is too damped to count as a plasmon. The lowest zero that is sharp, or has little loss, is the plasmon at 11.65 eV.", "Up to 8 eV, the mean ε₂ of the transitions between bands has a local peak of 11 at 3.1 eV. It is already over 1 at 0.3 eV, the lowest energy that is looked at, so no onset is given. A clear window, in which it stays under 1 just above the plasmon, is looked for only where the plasmon lies under 5 eV.", "Between 0.5 and 5 eV, a small sphere of it in water absorbs with its most prominent peak at 2.48 eV, where its cross-section for each volume is 36 μm² per μm³ and ε is −3.0 + 6.4i for the polarisation that absorbs most. By 5 eV that cross-section has risen further, to 76. The sphere's plasmon needs ε₁ near −3.5 and a small ε₂.", "From 2.92 eV to 3.93 eV, ε₁ is negative for one polarisation and positive for another, and that is the widest of several such stretches. But to count as hyperbolic it has to be larger in size than ε₂ in both, and no such range is 0.05 eV wide. Within that stretch it comes nearest at 3.69 eV, where ε is −3.0 + 9.4i across c and 3.1 + 9.8i along c.", "The remaining notes are on the crystal's structure and ground state.", "The magnetic order is undecided, since the lowest states are too close to rank with confidence."]}, "run_times": {"this_property": ["r²SCAN single point with independent-particle optics (12 atoms, 600 k-points, 182 bands, k·p interpolation between the k-points, spin-polarised): 2.4 min on 16 vCPUs (Intel Xeon)."]}}